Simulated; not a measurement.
{"formula": "Y2MgAl", "space_group": "Fm-3m", "property": "optical response and colour of a metal", "method": {"name": "r²SCAN", "program": "dft", "known_error": "In our tests on 21 metals, its reflectance near 633 nm missed the measured one by 4 percentage points in the median, but by 19 to 28 in copper, TiN and AuAl₂, and in an earlier test by 38 in VN."}, "notes": ["The spectrum is that of independent particles, without local fields or spin–orbit coupling. The free electrons' damping isn't calculated, but taken as 0.1 eV. The transitions between bands are smeared by 0.1 eV, and their lifetimes, which would smooth peaks and dips, are left out.", "A reflectance is a flat surface's at normal incidence, and the colour is that of its mirror reflection in daylight. They and ε are means over polarisations. The film is free-standing and has that mean ε, and the sunlight is AM1.5G. The sphere is far smaller than the wavelength, and a value for a range is a mean over photon energy. The dip is the lowest clear local minimum from 390 to 750 nm, and its place is only rough.", "The lowest plasmon is taken as the first energy at which ε₁ rises through zero with an ε₂ under 2, or under 5 if that zero is sharp. The strongest peak of energy loss can lie far higher. Over 8 eV ε₁ often grazes zero, so the plasmon can be many eV wide, and another zero could have counted. Its energy hasn't been tested against measurement."], "values": {"unscreened_plasma_energy_of_free_electrons_eV": 3.05, "lowest_plasmon_eV": 12.56, "interband_onset_eV": 0.53, "reflectance_percent": {"450 nm": 56, "550 nm": 56, "633 nm": 57, "650 nm": 56}, "permittivity_at_633_nm": {"ε1": 1.8, "ε2": 26}, "dip_in_reflectance": {"wavelength_nm": 390, "reflectance_percent": 49}, "interband_ε2": {"0.5 eV": 0.41, "0.75 eV": 30, "1 eV": 18, "1.25 eV": 26, "1.5 eV": 30, "2 eV": 26, "3 eV": 12, "5 eV": 4.7}, "colour_CIELAB": {"L*": 80, "a*": 2, "b*": 0, "C*": 2}, "sunlight_absorbed_by_an_opaque_piece_percent": 46, "daylight_through_a_10_nm_film_percent": 21, "absorption_of_a_small_sphere_in_water_um2_per_um3": {"400 to 700 nm": 15, "700 to 1350 nm": 3.9}, "mean_interband_ε2_from_800_to_2500_nm": 22}, "structure": {"cell": {"a": 7.369}, "sites": [["Y", "8c", 0.25, 0.25, 0.25], ["Mg", "4a", 0, 0, 0], ["Al", "4b", 0.5, 0.5, 0.5]], "relaxed_in": "r²SCAN", "starting_structure": "a calculated one from the Open Quantum Materials Database"}, "ground_state": {"method": "r²SCAN", "program": "dft", "energy_above_hull_meV_per_atom": 0, "magnetic_order": "none"}, "notes_on_the_results": {"notes": ["The mean ε₁ first rises through zero at 0.49 eV, but with an ε₂ of 7.8 that is too damped to count as a plasmon. The lowest zero that is sharp, or has little loss, is the plasmon at 12.56 eV.", "Up to 8 eV, the mean ε₂ of the transitions between bands has local peaks of 30 at 0.8 eV, 30 at 1.5 eV and 6.1 at 6.1 eV. It first reaches 1 at 0.53 eV. A clear window, in which it stays under 1 just above the plasmon, is looked for only where the plasmon lies under 5 eV.", "Between 0.5 and 5 eV, a small sphere of it in water absorbs with its most prominent peak at 4.52 eV, where its cross-section for each volume is 127 μm² per μm³ and ε is −3.1 + 3.8i. The sphere's plasmon needs ε₁ near −3.5 and a small ε₂."]}, "run_times": {"this_property": ["r²SCAN single point with independent-particle optics (4 atoms, 9×9×9 k-mesh, 39 empty bands): 63 s on 4 vCPUs (AMD EPYC)."]}}